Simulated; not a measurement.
{"material": "amorphous Zn₅₁In₂₂Ga₁₈W₉ oxide", "family": "amorphous oxide semiconductors", "design": {"base": "Zn", "second": "In", "second_percent": 22, "third": "Ga", "third_percent": 18, "fourth": "W", "fourth_percent": 9}, "nominal_atomic_percent": {"Ga": 7.56, "In": 9.24, "O": 57.98, "W": 3.78, "Zn": 21.43}, "method": "One cell of this glass, which learned potentials quenched from the melt and DFT then relaxed. One cell's values scatter about the glass's. Springs kept the hot anions from pairing. So fast a quench leaves more disorder than a real glass has, and the composition may really crystallise or unmix. VASP then calculated the cells in r²SCAN+rVV10 at one k-point, without spin. A cell counts as relaxed if no force is over 0.15 eV/Å. A learned potential proposes how the ions follow a strain or a field, and directions in which it slides are pinned. That can leave one cell's modulus a fifth too high. The moduli are Voigt's averages, an upper bound. Neighbours are counted within 1.32 times the cation's usual distance to its three nearest anions, and their means are over the cations. The mean bond length averages each kind of bond's median. The formation energy is from the elements' crystals and molecules, whose runs had their own cutoff and k-meshes, with no correction. The electrons' responses are plain r²SCAN's. ε∞ is from our DFT code, by perturbation theory on a 3×3×3 mesh, with the cells as VASP had relaxed them. The ions' part of κ is VASP's, with Born charges from a finite field at one k-point. The spectrum is VASP's, of independent electrons on a 3×3×3 mesh, with the empty bands raised by HSE06's shift. Tauc's line is fitted where α is 30,000 to 200,000 per cm, and no gap is given where it ends well below the cells' lowest transitions. The index is at 633 nm, from our DFT code's ε∞, with that spectrum's dispersion.", "check_against_measurements": {"summary": "Against measurements on dense films and bulk glasses of oxides and oxynitrides, this method's mean error, and its root-mean-square error in a change, were: density 1% low and 5% (45 cases); Young's modulus 18% low and 21% (29 cases); index 1% high and 3% (34 cases); dielectric constant κ 3% low and 37% (76 cases); Tauc gap 13% low and 23% (31 cases, and 1 with no value). Over amorphous materials of all sorts, they were 1% high and 2% for 50 bond lengths, and 1% high and 13% for 53 coordination numbers. No formation energy or thermal conductivity was compared. Those cases had ε∞ from VASP's finite field at one k-point, so the index and κ with our DFT code's ε∞ haven't been compared with measurements.", "properties": {"density": {"bar": "met", "least_change_taken_as_resolved": "12%"}, "Young's modulus": {"bar": "missed, with an error in a change of 21% (23% among films), against a bar of 11% and 64% for predicting no change", "least_change_taken_as_resolved": "26%"}, "refractive index": {"bar": "missed, with an error in a change of 4.1% among films, against a bar of 3.5% and 19% for predicting no change", "least_change_taken_as_resolved": "7%"}, "dielectric constant κ": {"bar": "missed, with an error in a change of 37% (45% among films), against a bar of 15% and 90% for predicting no change", "least_change_taken_as_resolved": "57%"}, "mean bond length": {"bar": "missed, with an error in a change of 2.7% among films, against a bar of 2% and 22% for predicting no change", "least_change_taken_as_resolved": "4%"}, "mean coordination number": {"bar": "missed, with an error in a change of 13% (15% among films), against a bar of 10% and 69% for predicting no change", "least_change_taken_as_resolved": "17%"}}}, "atoms_in_the_cell": {"Ga": 8, "In": 10, "O": 57, "W": 3, "Zn": 21}, "density_g_per_cm3": 6.085, "youngs_modulus_gpa": 95.808, "mean_coordination": 4.738, "mean_bond_length_angstrom": 2.016, "formation_energy_ev_per_atom": -1.792, "static_dielectric_constant": 15.53, "refractive_index": 2.089, "bulk_modulus_gpa": 76.5, "shear_modulus_gpa": 37.098, "electronic_dielectric_constant": 4.154, "hse06_gap_between_levels_at_gamma_ev": 2.84, "failures": [], "structure_from_the_learned_potential": {"cubic_cell_side_angstrom": 10.771, "positions_angstrom": {"Ga": [[4.004, 7.004, 3.508], [9.857, 2.181, 6.135], [1.517, 5.369, 10.257], [7.016, 2.384, 4.867], [2.094, 1.931, 6.918], [5.05, 4.859, 6.079], [9.062, 6.262, 1.488], [0.226, 2.744, 9.129]], "In": [[7.733, 10.234, 1.249], [5.11, 1.217, 6.781], [8.369, 3.168, 0.217], [2.88, 10.754, 9.35], [2.906, 2.305, 0.964], [9.951, 8.813, 3.609], [3.512, 3.454, 4.041], [0.249, 9.828, 6.895], [6.584, 5.538, 9.855], [5.062, 8.467, 1.099]], "O": [[6.604, 0.623, 5.421], [0.039, 5.822, 7.153], [4.153, 9.948, 5.227], [0.307, 0.491, 2.362], [4.362, 10.291, 7.761], [7.151, 1.449, 0.494], [1.391, 1.853, 10.273], [6.783, 8.57, 5.424], [9.423, 7.354, 10.731], [8.6, 7.26, 2.944], [2.172, 8.615, 7.065], [7.787, 6.746, 8.432], [0.668, 7.382, 4.178], [4.938, 7.759, 7.702], [9.874, 2.559, 1.469], [0.969, 10.353, 4.882], [1.367, 7.214, 10.376], [9.537, 10.03, 0.132], [4.967, 6.483, 0.081], [9.486, 1.801, 9.57], [3.771, 7.295, 5.302], [2.459, 4.401, 0.699], [5.816, 10.359, 2.254], [1.796, 2.744, 2.844], [6.527, 1.747, 8.284], [10.523, 8.853, 8.763], [4.484, 2.776, 2.277], [3.602, 2.338, 7.864], [7.474, 9.766, 8.185], [6.795, 8.888, 10.705], [8.633, 10.354, 3.144], [0.032, 4.501, 9.661], [4.001, 8.965, 10.077], [3.207, 4.625, 5.888], [5.331, 3.056, 5.387], [6.406, 5.846, 5.405], [9.627, 8.684, 5.808], [9.412, 0.529, 6.836], [5.629, 4.737, 7.828], [4.101, 1.014, 10.64], [5.25, 3.82, 10.403], [2.776, 5.49, 8.793], [2.993, 7.818, 2.17], [2.815, 0.237, 2.805], [1.551, 0.404, 7.786], [0.016, 5.581, 1.702], [2.532, 1.826, 5.144], [0.318, 8.555, 1.749], [0.502, 2.889, 7.249], [7.776, 5.108, 0.891], [5.576, 7.784, 3.009], [7.444, 2.366, 3.145], [1.474, 9.92, 10.722], [8.254, 3.097, 6.075], [10.543, 2.013, 4.458], [8.131, 4.204, 9.143], [3.953, 5.262, 3.072]], "W": [[3.836, 8.692, 6.466], [1.394, 0.908, 3.745], [0.094, 8.602, 10.54]], "Zn": [[8.267, 0.731, 8.542], [4.403, 4.834, 1.199], [10.617, 6.98, 5.769], [5.91, 9.818, 4.117], [7.186, 3.489, 7.655], [1.833, 5.273, 7.026], [5.923, 1.563, 2.144], [7.964, 9.912, 6.192], [6.755, 7.165, 6.837], [4.084, 3.98, 8.817], [0.45, 3.806, 2.018], [5.671, 1.912, 10.034], [3.685, 7.148, 9.439], [8.244, 8.404, 9.355], [2.138, 9.512, 1.791], [1.248, 6.858, 2.438], [10.608, 0.922, 0.416], [9.191, 1.503, 3.057], [9.459, 5.533, 8.491], [7.064, 7.066, 4.05], [5.702, 9.391, 8.991]]}}, "structure_relaxed_by_dft": {"cubic_cell_side_angstrom": 10.742, "positions_angstrom": {"Ga": [[4.003, 6.997, 3.524], [9.836, 2.193, 6.125], [1.517, 5.351, 10.255], [6.994, 2.408, 4.834], [2.095, 1.925, 6.899], [4.996, 4.896, 6.073], [9.05, 6.239, 1.502], [0.243, 2.744, 9.114]], "In": [[7.708, 10.193, 1.254], [5.098, 1.235, 6.752], [8.345, 3.165, 0.222], [2.872, 0.004, 9.32], [2.913, 2.242, 1.001], [9.942, 8.811, 3.607], [3.5, 3.448, 4.046], [0.248, 9.779, 6.859], [6.551, 5.536, 9.847], [5.025, 8.443, 1.097]], "O": [[6.581, 0.634, 5.382], [10.733, 5.785, 7.139], [4.104, 9.857, 5.143], [0.306, 0.476, 2.332], [4.344, 10.26, 7.686], [7.152, 1.429, 0.487], [1.42, 1.833, 10.242], [6.718, 8.55, 5.436], [9.427, 7.292, 10.685], [8.586, 7.268, 2.942], [2.153, 8.56, 7.011], [7.756, 6.746, 8.44], [0.689, 7.378, 4.183], [4.916, 7.735, 7.719], [9.865, 2.559, 1.456], [0.967, 10.292, 4.832], [1.417, 7.204, 10.349], [9.484, 9.975, 0.102], [4.924, 6.466, 0.092], [9.474, 1.795, 9.546], [3.84, 7.189, 5.343], [2.437, 4.337, 0.711], [5.787, 10.329, 2.234], [1.794, 2.745, 2.873], [6.519, 1.77, 8.229], [10.512, 8.798, 8.719], [4.488, 2.799, 2.281], [3.594, 2.307, 7.876], [7.443, 9.763, 8.169], [6.773, 8.843, 10.688], [8.612, 10.345, 3.14], [0.016, 4.492, 9.666], [3.982, 8.964, 10.042], [3.155, 4.577, 5.887], [5.31, 3.068, 5.384], [6.428, 5.8, 5.402], [9.577, 8.656, 5.778], [9.394, 0.53, 6.807], [5.593, 4.758, 7.822], [4.119, 1.005, 10.608], [5.257, 3.807, 10.392], [2.753, 5.447, 8.771], [3.001, 7.843, 2.185], [2.82, 0.32, 2.714], [1.532, 0.395, 7.758], [0.043, 5.578, 1.697], [2.561, 1.771, 5.133], [0.302, 8.523, 1.739], [0.518, 2.911, 7.226], [7.746, 5.097, 0.909], [5.584, 7.741, 2.99], [7.428, 2.401, 3.106], [1.458, 9.902, 10.684], [8.249, 3.135, 6.03], [10.536, 2.001, 4.442], [8.092, 4.194, 9.13], [3.843, 5.264, 3.065]], "W": [[3.835, 8.658, 6.447], [1.387, 0.913, 3.724], [0.102, 8.56, 10.503]], "Zn": [[8.249, 0.747, 8.514], [4.388, 4.805, 1.216], [10.565, 6.929, 5.74], [5.888, 9.793, 4.097], [7.168, 3.535, 7.605], [1.781, 5.225, 7.029], [5.905, 1.562, 2.125], [7.927, 9.892, 6.174], [6.733, 7.137, 6.84], [4.069, 3.959, 8.823], [0.496, 3.798, 1.962], [5.682, 1.906, 9.988], [3.65, 7.132, 9.402], [8.225, 8.409, 9.345], [2.119, 9.507, 1.792], [1.276, 6.839, 2.45], [10.575, 0.895, 0.393], [9.169, 1.523, 3.031], [9.42, 5.546, 8.519], [7.06, 7.046, 4.06], [5.68, 9.376, 8.977]]}}, "run_times": ["r²SCAN response to a field in our DFT code, 4 runs (98 to 99 atoms): 29 to 38 s each on one H100."]}